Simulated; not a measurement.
{"formula": "BiIn2TaO8", "space_group": "Cmmm", "property": "electric field gradients and quadrupole couplings", "method": {"name": "r²SCAN", "program": "dft", "known_error": "In our tests on 74 crystals, 83 quadrupole couplings of various elements lay typically 10% from the measured ones, and within 25% four times in five, though small ones can be far off."}, "notes": ["The gradients are for atoms at rest. Vzz is the tensor's principal value of largest size. A coupling is the size of eQVzz/h, for the isotope's tabulated quadrupole moment Q (Stone, IAEA, INDC(NDS)-0833, 2021, and for Bi arXiv:2503.19488). A site's number counts its element's sites in the structure's order. The gradients are calculated with harder PAW data than usual, which can change the gradients at elements other than Bi by about a tenth.", "Spin–orbit coupling is left out, which can move the gradients at and beside Bi, In and Ta. In our tests it moved some heavy elements' by next to nothing, and Bi's in Bi₂Se₃ by over half.", "The remaining notes are on the crystal's structure and ground state.", "The gap of an oxide of Zn, Cd, In or tetravalent Sn in r²SCAN is often half the real one."], "caution": "Some of these results are doubtful; see the notes after them.", "values": {"sites": {"Bi": {"Vzz_1e21_V_per_m2": -31.6, "asymmetry": 0.69, "Vzz_axis": "along a (towards a neighbouring O)", "isotope": "209Bi", "quadrupole_coupling_size_MHz": 323, "highest_NQR_line_MHz": 51.7}, "In": {"Vzz_1e21_V_per_m2": -5.31, "asymmetry": 0.61, "isotope": "115In", "quadrupole_coupling_size_MHz": 99.2, "highest_NQR_line_MHz": 16.0}, "Ta": {"Vzz_1e21_V_per_m2": 28.7, "asymmetry": 0.75, "isotope": "181Ta", "quadrupole_coupling_size_MHz": 2202, "highest_NQR_line_MHz": 444}, "O1": {"Vzz_1e21_V_per_m2": 13.5, "asymmetry": 0.69, "isotope": "17O", "quadrupole_coupling_size_MHz": 8.33, "highest_NQR_line_MHz": 2.32}, "O2": {"Vzz_1e21_V_per_m2": -4.63, "asymmetry": 0.17, "isotope": "17O", "quadrupole_coupling_size_MHz": 2.87, "highest_NQR_line_MHz": 0.856}, "O3": {"Vzz_1e21_V_per_m2": -8.3, "asymmetry": 0.95, "isotope": "17O", "quadrupole_coupling_size_MHz": 5.14, "highest_NQR_line_MHz": 1.37}}}, "structure": {"cell": {"a": 6.755, "b": 6.977, "c": 6.535}, "sites": [["Bi", "2a", 0, 0, 0], ["In", "4l", 0, 0.5, 0.2572], ["Ta", "2d", 0, 0, 0.5], ["O", "4g", 0.3023, 0, 0], ["O", "4h", 0.2902, 0, 0.5], ["O", "8n", 0, 0.1867, 0.2633]], "relaxed_in": "r²SCAN", "starting_structure": "a calculated one from the Alexandria database"}, "ground_state": {"method": "r²SCAN", "program": "dft", "energy_above_hull_meV_per_atom": 69, "magnetic_order": "none"}, "notes_on_the_results": {"notes": ["By Löwdin's projections, Bi's p orbital along the axis of Vzz holds 0.54 electrons, and the two across it 0.53 each on average. These counts move charge from anions to cations, so they compare only between sites with like neighbours, and to about 0.03 electron. In our tests an imbalance of under 0.2 electron followed the gradient poorly.", "Where the asymmetry is near 1, Vzz's sign and axis say little."]}, "run_times": {"this_property": ["r²SCAN single point with electric field gradients (12 atoms, 256 k-points, 800 eV cutoff): 31 s on 4 vCPUs (AMD EPYC).", "r²SCAN single point (12 atoms, 256 k-points): 20 s on 4 vCPUs (AMD EPYC).", "Together these used 3.4 vCPU-minutes."]}}